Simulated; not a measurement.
{"material": "amorphous Al₅₀Zr₃₅Ba₁₅ oxide", "family": "optical oxide films and glasses", "design": {"base": "Al", "second": "Zr", "second_percent": 35, "third": "Ba", "third_percent": 15, "fourth": null, "fourth_percent": 0}, "nominal_atomic_percent": {"Al": 19.23, "Ba": 5.77, "O": 61.54, "Zr": 13.46}, "method": "One cell of this glass, which learned potentials quenched from the melt and DFT then relaxed. One cell's values scatter about the glass's. Springs kept the hot anions from pairing. So fast a quench leaves more disorder than a real glass has, and the composition may really crystallise or unmix. VASP then calculated the cells in r²SCAN+rVV10 at one k-point, without spin. A cell counts as relaxed if no force is over 0.15 eV/Å. A learned potential proposes how the ions follow a strain or a field, and directions in which it slides are pinned. That can leave one cell's modulus a fifth too high. The moduli are Voigt's averages, an upper bound. Neighbours are counted within 1.32 times the cation's usual distance to its three nearest anions, and their means are over the cations. The mean bond length averages each kind of bond's median. The formation energy is from the elements' crystals and molecules, whose runs had their own cutoff and k-meshes, with no correction. The electrons' responses are plain r²SCAN's. The spectrum is of independent electrons on a finer mesh, with the empty bands raised by HSE06's shift. Tauc's line is fitted where α is 30,000 to 200,000 per cm, and no gap is given where it ends well below the cells' lowest transitions. The index is at 633 nm, from ε∞ in a finite field, with that spectrum's dispersion.", "check_against_measurements": {"summary": "Against measurements on dense films and bulk glasses of oxides and oxynitrides, this method's mean error, and its root-mean-square error in a change, were: density 1% low and 5% (45 cases); Young's modulus 18% low and 21% (29 cases); index 1% high and 3% (34 cases); dielectric constant κ 3% low and 37% (76 cases); Tauc gap 13% low and 23% (31 cases, and 1 with no value). Over amorphous materials of all sorts, they were 1% high and 2% for 50 bond lengths, and 1% high and 13% for 53 coordination numbers. No formation energy or thermal conductivity was compared.", "properties": {"density": {"bar": "met", "least_change_taken_as_resolved": "12%"}, "Young's modulus": {"bar": "missed, with an error in a change of 21% (23% among films), against a bar of 11% and 64% for predicting no change", "least_change_taken_as_resolved": "26%"}, "refractive index": {"bar": "missed, with an error in a change of 4.1% among films, against a bar of 3.5% and 19% for predicting no change", "least_change_taken_as_resolved": "7%"}, "dielectric constant κ": {"bar": "missed, with an error in a change of 37% (45% among films), against a bar of 15% and 90% for predicting no change", "least_change_taken_as_resolved": "57%"}, "Tauc gap": {"bar": "missed, with an error in a change of 23%, against a bar of 9% and 39% for predicting no change", "least_change_taken_as_resolved": "26%"}, "mean bond length": {"bar": "missed, with an error in a change of 2.7% among films, against a bar of 2% and 22% for predicting no change", "least_change_taken_as_resolved": "4%"}, "mean coordination number": {"bar": "missed, with an error in a change of 13% (15% among films), against a bar of 10% and 69% for predicting no change", "least_change_taken_as_resolved": "17%"}}}, "known_limit": "In the comparison with measurements, five of nine films with much La or Zr had a calculated κ of 1.6 to 1.8 times the measured one, though two of LaLuO₃ had a third too little. So a rise in κ that comes from adding either may not be real.", "atoms_in_the_cell": {"Al": 20, "Ba": 6, "O": 64, "Zr": 14}, "density_g_per_cm3": 4.428, "youngs_modulus_gpa": 118.64, "mean_coordination": 5.675, "mean_bond_length_angstrom": 2.161, "formation_energy_ev_per_atom": -3.401, "bulk_modulus_gpa": 90.431, "shear_modulus_gpa": 46.295, "failures": [], "structure_from_the_learned_potential": {"cubic_cell_side_angstrom": 11.144, "positions_angstrom": {"Al": [[4.596, 6.604, 9.976], [7.447, 4.057, 2.849], [0.191, 0.419, 0.277], [0.652, 1.603, 3.342], [9.284, 9.217, 10.763], [7.291, 5.496, 5.428], [3.574, 1.787, 7.608], [0.143, 6.91, 4.251], [10.619, 10.452, 8.188], [10.915, 10.149, 5.653], [5.106, 10.618, 2.76], [10.55, 3.988, 2.543], [1.661, 1.378, 9.412], [4.458, 10.248, 5.773], [5.194, 4.796, 7.335], [6.153, 7.024, 3.152], [0.809, 1.866, 6.045], [1.62, 3.696, 0.739], [5.549, 7.63, 6.246], [7.928, 9.459, 3.175]], "Ba": [[5.195, 2.248, 4.598], [7.79, 0.985, 1.324], [7.183, 10.777, 8.073], [8.384, 6.826, 8.638], [2.114, 7.827, 7.258], [0.806, 6.776, 10.89]], "O": [[3.113, 9.26, 5.153], [8.473, 4.588, 10.879], [4.057, 7.808, 0.006], [1.827, 2.3, 4.659], [1.951, 6.641, 4.213], [3.459, 1.415, 9.283], [0.098, 0.558, 9.302], [0.741, 9.913, 7.089], [1.98, 0.496, 11.073], [4.98, 1.041, 2.024], [5.136, 5.166, 10.846], [4.282, 0.662, 6.586], [3.843, 9.541, 2.276], [7.142, 6.941, 6.363], [10.413, 2.688, 6.203], [9.566, 9.312, 8.996], [10.796, 6.767, 5.947], [0.012, 8.942, 4.381], [9.338, 7.44, 11.063], [3.211, 5.817, 9.165], [1.939, 8.804, 9.758], [9.679, 4.288, 8.312], [1.192, 3.154, 2.435], [1.642, 4.415, 6.266], [10.986, 4.289, 0.718], [10.64, 7.18, 2.596], [7.616, 9.857, 10.691], [9.092, 9.162, 1.858], [2.36, 5.285, 1.092], [5.203, 7.763, 4.493], [8.589, 10.889, 3.937], [0.509, 0.255, 2.175], [8.166, 2.485, 9.335], [1.759, 1.919, 7.551], [6.073, 7.565, 9.64], [3.984, 3.508, 7.499], [4.669, 10.376, 10.962], [3.806, 4.159, 3.486], [7.651, 1.732, 6.422], [10.12, 1.71, 0.262], [0.128, 0.583, 4.895], [6.501, 4.55, 8.574], [5.936, 1.955, 10.595], [4.496, 6.633, 2.467], [0.644, 5.605, 8.301], [6.307, 3.792, 1.541], [8.953, 4.85, 2.403], [7.805, 7.763, 3.6], [9.577, 10.845, 6.681], [10.791, 9.906, 0.249], [6.296, 4.183, 6.125], [5.349, 9.232, 6.904], [7.64, 2.553, 3.723], [6.554, 9.855, 2.123], [6.726, 5.403, 3.76], [1.643, 8.542, 1.708], [4.547, 6.359, 6.947], [1.261, 3.161, 9.964], [6.775, 7.212, 1.389], [0.0, 4.96, 4.01], [8.75, 4.725, 5.96], [10.162, 2.381, 3.328], [5.404, 10.809, 4.431], [3.302, 3.005, 0.699]], "Zr": [[8.799, 6.883, 1.78], [11.094, 9.373, 2.36], [9.036, 1.461, 4.898], [2.152, 4.368, 8.378], [6.653, 3.827, 10.549], [4.218, 1.306, 0.159], [2.814, 9.44, 0.168], [9.911, 3.356, 10.235], [3.313, 8.051, 3.549], [10.73, 4.887, 6.535], [7.961, 3.389, 7.467], [2.0, 4.363, 4.202], [6.012, 8.769, 0.185], [4.246, 4.827, 1.589]]}}, "structure_relaxed_by_dft": {"cubic_cell_side_angstrom": 11.118, "positions_angstrom": {"Al": [[4.591, 6.6, 9.962], [7.414, 4.021, 2.857], [0.186, 0.423, 0.264], [0.658, 1.584, 3.338], [9.252, 9.192, 10.786], [7.28, 5.483, 5.404], [3.567, 1.79, 7.595], [0.119, 6.896, 4.232], [10.596, 10.427, 8.188], [10.884, 10.111, 5.647], [5.099, 10.597, 2.764], [10.522, 3.963, 2.543], [1.663, 1.388, 9.4], [4.441, 10.224, 5.76], [5.179, 4.797, 7.315], [6.144, 7.003, 3.136], [0.81, 1.854, 6.036], [1.615, 3.688, 0.745], [5.541, 7.626, 6.208], [7.93, 9.402, 3.144]], "Ba": [[5.168, 2.249, 4.604], [7.769, 0.984, 1.319], [7.152, 10.762, 8.09], [8.404, 6.865, 8.576], [2.117, 7.796, 7.229], [0.817, 6.763, 10.869]], "O": [[3.104, 9.237, 5.124], [8.456, 4.618, 10.878], [4.032, 7.798, 0.01], [1.824, 2.289, 4.652], [1.925, 6.628, 4.196], [3.457, 1.432, 9.271], [0.103, 0.561, 9.302], [0.743, 9.895, 7.084], [1.979, 0.504, 11.058], [4.995, 1.049, 2.032], [5.13, 5.174, 10.838], [4.252, 0.655, 6.572], [3.827, 9.547, 2.257], [7.131, 6.934, 6.327], [10.386, 2.67, 6.197], [9.531, 9.31, 9.007], [10.744, 6.749, 5.932], [11.114, 8.903, 4.374], [9.328, 7.406, 11.011], [3.23, 5.8, 9.132], [1.929, 8.791, 9.718], [9.654, 4.301, 8.297], [1.189, 3.131, 2.43], [1.645, 4.409, 6.249], [10.96, 4.299, 0.733], [10.597, 7.156, 2.569], [7.585, 9.85, 10.678], [9.054, 9.134, 1.78], [2.347, 5.277, 1.128], [5.211, 7.783, 4.459], [8.619, 10.819, 3.906], [0.51, 0.245, 2.169], [8.16, 2.509, 9.335], [1.75, 1.934, 7.548], [6.063, 7.556, 9.609], [3.98, 3.505, 7.472], [4.649, 10.364, 10.926], [3.807, 4.157, 3.495], [7.635, 1.723, 6.421], [10.099, 1.719, 0.269], [0.129, 0.569, 4.893], [6.478, 4.554, 8.558], [5.938, 1.95, 10.564], [4.479, 6.627, 2.463], [0.653, 5.596, 8.293], [6.29, 3.765, 1.539], [8.921, 4.796, 2.412], [7.825, 7.702, 3.557], [9.547, 10.798, 6.675], [10.793, 9.872, 0.244], [6.291, 4.175, 6.115], [5.329, 9.212, 6.893], [7.611, 2.512, 3.72], [6.532, 9.806, 2.13], [6.689, 5.372, 3.749], [1.641, 8.523, 1.718], [4.531, 6.347, 6.881], [1.252, 3.161, 9.961], [6.752, 7.172, 1.369], [11.106, 4.948, 3.994], [8.731, 4.701, 5.932], [10.142, 2.36, 3.329], [5.399, 10.793, 4.432], [3.298, 3.011, 0.701]], "Zr": [[8.768, 6.801, 1.728], [11.051, 9.344, 2.348], [9.016, 1.432, 4.889], [2.154, 4.354, 8.356], [6.65, 3.836, 10.528], [4.229, 1.309, 0.169], [2.787, 9.444, 0.162], [9.898, 3.371, 10.213], [3.288, 8.034, 3.512], [10.705, 4.871, 6.528], [7.938, 3.387, 7.445], [1.991, 4.368, 4.183], [5.985, 8.756, 0.188], [4.246, 4.812, 1.591]]}}, "run_times": ["melt and quench on the learned potential PET-MAD-S 1.6 (with VASP's single points, to correct its pressure), 6 runs (104 atoms): 6,715 to 6,914 s each on 4 vCPUs (AMD EPYC).", "r²SCAN+rVV10 relaxation in VASP, 6 runs (104 atoms): 460 to 1,580 s each on 16 vCPUs (AMD EPYC).", "r²SCAN response to a field in VASP, 4 runs (104 atoms): 1,647 to 6,698 s each on 16 vCPUs (AMD EPYC).", "r²SCAN+rVV10 force constants in VASP, 4 runs (104 atoms): 618 to 877 s each on 16 vCPUs (AMD EPYC).", "r²SCAN+rVV10 elastic constants in VASP, 6 runs (104 atoms): 766 to 1,425 s each on 16 vCPUs (AMD EPYC, Intel Xeon).", "HSE06 levels in VASP, 4 runs (104 atoms): 321 to 384 s each on 16 vCPUs (AMD EPYC).", "r²SCAN optical spectrum in VASP, 4 runs (104 atoms): 806 to 1,556 s each on 16 vCPUs (AMD EPYC, Intel Xeon)."]}